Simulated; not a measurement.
{"formula": "YFeSi", "space_group": "P4/nmm", "property": "plasma frequency and Fermi velocity", "method": {"name": "r²SCAN", "program": "The DFT code and BoltzTraP2 26.3.1", "known_error": "In our tests on 28 metals, its plasma frequencies missed the measured ones by 13% in the median and were mostly too high, most of all in the magnets Fe and FeSn, at 1.7 and 2.6 times the measured."}, "notes": ["BoltzTraP2 interpolated the bands from 192 irreducible k-points. The sums over the Fermi surface are at 300 K, without spin–orbit coupling. The plasma frequency is Drude's, unscreened. All electrons are taken to have one mean free path λ, which isn't calculated. Correlations that make electrons heavier are left out.", "These are the figures of the magnetic order that is given, and can change much with that order.", "The remaining notes are on the crystal's structure and ground state.", "r²SCAN puts the magnetic metals Cr, Fe and Co too low in energy beside many of their compounds, so one that has been made can seem unstable, most of all where that element is among its competing phases.", "r²SCAN can give a metal moments that are too large, or that the real one lacks, and can choose the wrong order."], "caution": "The crystal's structure or ground state is in some doubt; see the notes after the results.", "structure": {"origin_choice": 2, "cell": {"a": 3.929, "c": 7.145}, "sites": [["Y", "2c", 0.25, 0.25, 0.334], ["Fe", "2a", 0.75, 0.25, 0], ["Si", "2c", 0.25, 0.25, 0.7863]], "relaxed_in": "r²SCAN", "starting_structure": "a calculated one from the Open Quantum Materials Database"}, "values": {"plasma_frequency_eV": 2.77, "rms_fermi_velocity_1e5_m_per_s": 4.02, "resistivity_times_mean_free_path_1e-16_ohm_m2": 26.9, "lowest_plasma_frequency_eV": 1.76, "highest_plasma_frequency_eV": 3.16, "resistivity_times_mean_free_path_along_best_axis_1e-16_ohm_m2": 21.0, "resistivity_times_mean_free_path_along_worst_axis_1e-16_ohm_m2": 60.6, "spin_polarisation_of_current_percent": 52}, "ground_state": {"method": "r²SCAN", "program": "dft", "energy_above_hull_meV_per_atom": 53, "magnetic_order": "ferromagnetic"}, "notes_on_the_results": {"notes": ["The plasma frequency is 3.16 eV in the ab plane and 1.76 along c, with a root mean square of 2.77.", "The resistivity times λ is 21.0 × 10⁻¹⁶ Ω m² in the ab plane and 60.6 along c, with a harmonic mean of 26.9.", "The mean plasma frequency is 2.42 eV for the majority spin and 1.35 eV for the minority spin, which add in squares. In these sums the two spins have 0.20 and 0.13 states per eV and atom, with root-mean-square velocities of 4.50 and 3.14 × 10⁵ m/s. With one relaxation time, the current's spin polarisation is 52%, in favour of the majority spin.", "The remaining notes are on the crystal's structure and ground state.", "Learned potentials relaxed some other structures of this formula and put them higher, and DFT didn't calculate them, so one may still be lower."]}, "run_times": {"this_property": ["r²SCAN single point with band energies (6 atoms, 810 k-points, bands at 75 k-points, spin-polarised): 25 s on 4 vCPUs (AMD EPYC).", "r²SCAN single point with band energies, 2 runs (6 atoms, 810 k-points, spin-polarised): 9 s (bands at 192 k-points) and 16 s (bands at 320 k-points) on 16 vCPUs (AMD EPYC).", "BoltzTraP2, band interpolation and Boltzmann transport, 2 runs (6 atoms): 7 s (11 bands, 192 irreducible k-points) and 8 s (10 bands, 75 irreducible k-points) on 4 vCPUs (AMD EPYC).", "Together these used 9.3 vCPU-minutes."]}}